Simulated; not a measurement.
{"formula": "SrCa2Zn2Si2", "space_group": "R-3m", "property": "orbital make-up of the electronic states", "method": {"name": "r²SCAN+rVV10, with Löwdin's projections of the states", "program": "our DFT code", "known_error": "In our tests on 61 crystals, our DFT code and VASP agreed within 0.05 eV on a centre and 1 point on a share nine times in ten, but another choice of orbitals often changes a share by 10 to 60% of itself, and typically moves a centre by 0.1 eV, or by 0.3 for an early metal's d and 0.7 for a metal's p."}, "notes": ["Our DFT code projects the states on free atoms' orbitals, made orthogonal by Löwdin's method, and our own script averages over energy, so counts and shares are approximate.", "A shell's centre is the mean energy of the middle 80% of its filled states, over all its element's atoms, and its marks are the means around their 10% and 90% points. Its count includes its share of the bonds, so a formally empty shell has one too.", "In our tests against measurement (in arXiv:1505.05245 and arXiv:2007.11150), r²SCAN put the d states of Zn and Cd 1.6 to 3.2 eV too high.", "Energies are from the Fermi level, and states are counted down to −17 eV. A shell may have gaps between its marks, so its centre is a mean and needn't be a level. Weight in a distant band can pull a mark far out, and the centre too.", "Densities of states are of both spins, and are converged to about 5%, except beside narrow peaks and in dips. Those at the Fermi level are averaged over about 0.1 eV, so beside a steep edge they take in its tail.", "The rest of the states lies in shells that aren't named, such as most elements' outer s, or in no orbital, as between the atoms. Most metals' empty p shells aren't projected on, so their neighbours' counts and shares take in part of that weight.", "The empty d shells of Sr and Ca are projected on for the shares, and not for the counts.", "The d shells of Sr and Ca are wide enough to take in part of the neighbours' states, so their weight at the Fermi level can be too high."], "structure": {"cell": {"a": 4.193, "c": 35.89}, "sites": [["Sr", "3a", 0, 0, 0], ["Ca", "6c", 0, 0, 0.119], ["Zn", "6c", 0, 0, 0.3978], ["Si", "6c", 0, 0, 0.27]], "relaxed_in": "r²SCAN+rVV10", "starting_structure": "a calculated one from the Alexandria database"}, "values": {"filled_shells": {"Zn 3d": {"electrons_per_atom": 10.0, "centre_eV": -7.67, "lower_mark_eV": -8.0, "upper_mark_eV": -7.3}, "Si 3p": {"electrons_per_atom": 4.3, "centre_eV": -2.32, "lower_mark_eV": -5.3, "upper_mark_eV": -0.8}}, "states_at_the_fermi_level_per_eV_per_atom": 0.29, "mean_states_per_eV_per_atom_in_ranges_from_the_fermi_level": {"−1.5 to 0 eV": 0.46, "−0.3 to 0 eV": 0.45, "0 to 0.3 eV": 0.31, "0 to 1.5 eV": 0.52}, "shares_at_the_fermi_level_percent": {"Ca 3d": 41, "Sr 4d": 14, "Si 3p": 14, "Zn 3d": 1, "the rest": 31}, "states_at_the_fermi_level_per_eV_per_atom_of_its_element": {"Sr 4d": 0.28, "Ca 3d": 0.41, "Zn 3d": 0.006, "Si 3p": 0.14}}, "ground_state": {"method": "r²SCAN+rVV10", "program": "our DFT code", "energy_above_hull_meV_per_atom": 61, "magnetic_order": "none"}, "notes_on_the_results": {"notes": ["Within 1.5 eV of the Fermi level the density of states, per eV and atom and averaged over about 0.1 eV, is highest (0.83) at −1.40 eV. It stays above half of that from −2.63 to −1.12 eV, which reaches beyond those 1.5 eV. Within 1.5 eV of the Fermi level it is lowest (0.21) at −0.95 eV."]}, "run_times": {"this_property": ["Our DFT code, r²SCAN+rVV10 single point with density of states, 2 runs (7 atoms, 10×10×10 k-mesh, 18×18×18 k-mesh for the density of states): 29 to 32 s each on 16 vCPUs (AMD EPYC).", "Of these, the runs added for the analysis of the shells (methods run: r²SCAN+rVV10) used 7.7 vCPU-minutes.", "Of these, the runs added for the analysis of the Fermi level (methods run: r²SCAN+rVV10) used 8.5 vCPU-minutes.", "A calculation may also rest on runs that weren't added for it."]}}